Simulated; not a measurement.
{"formula": "HfCuGa", "space_group": "P-6m2", "property": "orbital make-up of the electronic states", "method": {"name": "r²SCAN, with Löwdin's projections of the states", "program": "our DFT code", "known_error": "In our tests on 61 crystals, our DFT code and VASP agreed within 0.05 eV on a centre and 1 point on a share nine times in ten, but another choice of orbitals often changes a share by 10 to 60% of itself, and typically moves a centre by 0.1 eV, or by 0.3 for an early metal's d and 0.7 for a metal's p."}, "notes": ["Our DFT code projects the states on free atoms' orbitals, made orthogonal by Löwdin's method, and our own script averages over energy, so counts and shares are approximate.", "A shell's centre is the mean energy of the middle 80% of its filled states, over all its element's atoms, and its marks are the means around their 10% and 90% points. Its count includes its share of the bonds, so a formally empty shell has one too.", "Energies are from the Fermi level, and states are counted down to −12 eV, or −17 for Hf 5d, Ga 4s and Ga 4p. A shell may have gaps between its marks, so its centre is a mean and needn't be a level. Weight in a distant band can pull a mark far out, and the centre too.", "Densities of states are of both spins, and are converged to about 5%, except beside narrow peaks and in dips. Those at the Fermi level are averaged over about 0.1 eV, so beside a steep edge they take in its tail.", "The rest of the states lies in shells that aren't named, such as most elements' outer s, or in no orbital, as between the atoms. Most metals' empty p shells aren't projected on, so their neighbours' counts and shares take in part of that weight.", "These states are calculated without spin–orbit coupling, which would split Hf 5d."], "caution": "The crystal's structure or ground state is in some doubt; see the notes after the results.", "values": {"filled_shells": {"Hf 5d": {"electrons_per_atom": 3.1, "centre_eV": -2.39, "lower_mark_eV": -6.2, "upper_mark_eV": -0.5}, "Cu 3d": {"electrons_per_atom": 9.6, "centre_eV": -3.61, "lower_mark_eV": -4.3, "upper_mark_eV": -2.6}, "Ga 4s": {"electrons_per_atom": 1.1, "centre_eV": -7.07, "lower_mark_eV": -9.1, "upper_mark_eV": -2.8}, "Ga 4p": {"electrons_per_atom": 2.7, "centre_eV": -2.93, "lower_mark_eV": -6.3, "upper_mark_eV": -0.8}}, "states_at_the_fermi_level_per_eV_per_atom": 0.2, "mean_states_per_eV_per_atom_in_ranges_from_the_fermi_level": {"−1.5 to 0 eV": 0.59, "−0.3 to 0 eV": 0.22, "0 to 0.3 eV": 0.31, "0 to 1.5 eV": 0.35}, "shares_at_the_fermi_level_percent": {"Hf 5d": 64, "Ga 4p": 17, "Cu 3d": 12, "Ga 4s": 1, "the rest": 6}, "states_at_the_fermi_level_per_eV_per_atom_of_its_element": {"Hf 5d": 0.39, "Cu 3d": 0.075, "Ga 4s": 0.004, "Ga 4p": 0.1}}, "structure": {"cell": {"a": 4.141, "c": 6.485}, "sites": [["Hf", "1a", 0, 0, 0], ["Hf", "1b", 0, 0, 0.5], ["Cu", "2h", "1/3", "2/3", 0.2056], ["Ga", "2i", "2/3", "1/3", 0.2726]], "relaxed_in": "r²SCAN", "starting_structure": "a calculated one from the Alexandria database"}, "ground_state": {"method": "r²SCAN", "program": "our DFT code", "energy_above_hull_meV_per_atom": 18, "magnetic_order": "none"}, "notes_on_the_results": {"notes": ["Within 1.5 eV of the Fermi level the density of states, per eV and atom and averaged over about 0.1 eV, is highest (0.86) at −1.20 eV. It stays above half of that from −2.23 to −0.28 eV, which reaches beyond those 1.5 eV. Within 1.5 eV of the Fermi level it is lowest (0.18) at −0.10 eV.", "The remaining notes are on the crystal's structure and ground state.", "The crystal lies 18 meV per atom above another structure of this formula, one from Alexandria in space group P6_3mc."]}, "run_times": {"this_property": ["Our DFT code, r²SCAN single point with density of states (6 atoms, 600 k-points, 3,240-point k-mesh for the density of states): 1.8 min on 4 vCPUs (Intel Xeon)."]}}